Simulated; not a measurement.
{"title": "A matched pair for the selective deposition of Mo: MoO₂Cl₂, with aniline as the inhibitor, on F-covered TiN and on HfO₂", "precursor": "MoO₂Cl₂ [dichlorodioxomolybdenum]", "inhibitor": "aniline", "co-reactant": "H₂ [hydrogen]", "series": ["Selective deposition: MoO₂Cl₂ [dichlorodioxomolybdenum], after aniline, on two surfaces. The first is each member in turn, and the second is amorphous HfO₂ with 6.7 OH per nm²"], "method": "Plane-wave PAW DFT, on periodic slabs. Learned potentials quenched any glass and proposed the poses and paths, and r²SCAN+rVV10 refined the lowest, so it gives the structures, bond lengths and charges. The other functionals' energies are single points on those structures, with hybrids only where the slab has a gap. A lower pose or path may exist, and only a few sorts of first reaction were searched. On a layer those were up to three sorts at what is left of the surface, and one attack on the inhibitor.", "known_errors": "Such calculations failed our test of whether they predict a measured selectivity. A kinetic rule, which we fixed beforehand, turned their energies into a call of growth on one surface, on the other, or with no selectivity. It was right for 22 of 50 published cases (44%), where always saying “no selectivity” is right for 25. Of the 25 selective cases it got 6 and had 3 backwards, and it called 9 of the other 25 selective. Where all the functionals agreed it was right for 19 of 38. On 24 further cases it got 11, as does that same guess. This tests the slabs, the energies and that rule together, and says nothing of any one energy's accuracy. The simpler comparisons of rates that are given here weren't tested themselves, and neither they nor the methods' agreement should be read as a forecast of whether or where a film grows. Each surface is one small, ideal patch, which is taken to stay as it is. A rate is that of the most reactive site that was found, however scarce, so a face with few such sites can seem as reactive as one with many. Steps, grain boundaries, dirt, later reactions, the precursor's decomposition in the gas and the growth of nuclei are left out, so a ratio of first steps' rates isn't a film's selectivity. This method's transition states missed our check against measurements: r²SCAN+rVV10 put 18 of 19, mostly of small molecules on silicon and metals, lower against the gas than experiments do, and was off by 0.38 eV on average (76% of their mean size, or 3.7 decades in a rate at 250 °C), and rev-vdW-DF2 by 0.30 eV (59%). A second check judged r²SCAN+rVV10's mean errors by pass marks that we fixed beforehand. Its measurements are mostly of small molecules, and its desorptions mostly of weakly bound ones, near 200 K. The 55 free-energy barriers to desorption from metals were 22% off, mostly too high, which passes, but is no better than guessing one value for all (rev-vdW-DF2 was 30% off, mostly too low, and misses). Without Au and Ag r²SCAN+rVV10's error is 32%, which would miss. The 31 on bare oxides and graphite were 18% off, which passes (rev-vdW-DF2 was 29% off, and misses). The 20 prefactors of desorption were 1.5 decades off, mostly too high, which only just passes, but is no better than guessing one value for all. The 16 free-energy barriers to a first reaction on metals were 26% off, mostly too low, which misses (rev-vdW-DF2 was 26% off, mostly too low, and misses). The 14 free-energy barriers to a layer's decomposition on metals were 51% off, mostly too high, which misses, and is no better than guessing one value for all (rev-vdW-DF2 was 50% off, and misses). The worst was four times too high, in a perfect layer that left its fragments no free site, and 3 more layers gave no value. The 10 chances that a precursor reacts at a collision were 4.2 decades off, too high in 8, which misses, and is no better than guessing one value for all (rev-vdW-DF2 was 4.0 decades off, too high in 8, and misses). About half of those references are our estimates from the dose that saturates a face, whereas the calculation is for its best site. The 12 chances that H₂ or CH₄ reacts at a collision with a metal were 1.6 decades off, too high in 12, which passes (rev-vdW-DF2 was 1.0 decades off, too high in 10, and passes). The 43 full layers' densities were 27% off, which misses. On metals the outcome was right for 42 of 43 molecules that react on heating, and 18 of 27 that leave whole, which misses. Another 5 of its slowest cases hadn't ended. No rate was checked for a precursor of Mo, Ru or Hf, on a native oxide, or for any precursor on a layer.", "definitions": "Energies are electronic ones, in eV, with no zero-point term. A binding energy, a top and a reaction energy count from the surface and the molecule apart, and are negative where they lie lower. A reaction's top is its highest saddle, or what stands in for one, and its products may lie higher still. Its barrier is that top above the whole molecule's bound state, as it's given. No barrier was searched between that state and the gas or a path's start, so the desorption barrier is taken as the binding's size. A reaction's values are those of the site where its path was followed, and its product may lie lower at another. A table of the fastest reaction's rates takes each method's own fastest at each temperature. But on a layer each reaction's way in from the gas was followed too, and gives the top where it's the harder step. A layer's loss counts from the intact layer, with any co-reactant apart. It's that of one of the better-held molecules, so a weaker one may go sooner, and the last ones later. A method that has no value for it is given r²SCAN+rVV10's in the fates. Those and the uptakes are a freshly dosed layer's, before any co-reactant. A star marks what is bound to the surface, and ·H a molecule or ligand that has taken up a hydrogen.", "rates": {"about": "Rates are by transition-state theory, from each named method's energies on r²SCAN+rVV10's structures, with a value for each temperature. The spread is the range of the methods' logarithms. rev-vdW-DF2 and optB88-vdW are close kin, so their agreement shows little. Gases are ideal, with their translation, rigid rotation, symmetry number and spin. Calculated vibrations are r²SCAN+rVV10's harmonic ones, of the whole molecule and of the surface's light atoms that it engages. A small imaginary one counts as real, and any under 50 cm⁻¹ is raised to that. Vibrations from the clean face are r²SCAN+rVV10's harmonic ones for the same sort of state without the inhibitor, so they leave out any entropy that crowding takes. Estimated vibrations come from a rule of ours, which turns a gas's rigid motions into soft vibrations and is fitted to calculated ones, so their prefactors are only typical ones. On 919 calculated states, most of them outside that fit, it misses the free energy's thermal part by 12% on average (about 13-fold in a rate at 280 °C), and by far more with bulky ligands, so it's shifted to match a like calculated state where there is one. Every site is taken to cover 0.2 nm², to match the calculated one, to ignore its neighbours and to trap each molecule that strikes it while it's empty. Desorption follows from that by detailed balance. “At once” marks a constant over kT/h, about 10¹³ s⁻¹, where this theory fails and no spread is given. A reaction's rate is how fast an unreacted site is converted for good, if that were its only reaction. A product can fall back until its by-product leaves, or until a further step uses it up, which is assumed to take a second. Only the time that a site spends unreacted is counted, so a rate can exceed that step's. A layer's group that leaves as a molecule counts as lost only once it's in the gas. The rate includes the wait for a molecule, so it can't exceed the collisions, and methods that all reach that limit may still differ on the barrier. Tunnelling, other conformers and a weakly bound molecule's free gliding are left out, so the spread isn't the whole error. These are single steps on an ideal face, and not rates of growth.", "celsius": [250, 400, 550], "pressures_Pa": {"precursor": 10, "inhibitor": 100, "co-reactant": 100}}, "surfaces": {"F-covered TiN": {"is": "TiN(111), with a full layer of F in the places of the next N", "note": "The full, ordered layer is an idealised ending.", "work_function_eV": {"r²SCAN+rVV10": 4.31}}, "HfO₂": {"is": "amorphous HfO₂ with 6.7 OH per nm²", "note": "This is one patch of 1.2 nm² of one glass, whose sites differ from each other and from other patches'.", "slab's_band_edges_from_the_vacuum_eV": {"r²SCAN+rVV10": {"highest_filled": -5.69, "lowest_empty": -1.4}, "HSE06-D3(BJ)": {"highest_filled": -6.39, "lowest_empty": -1.07}}}}, "precursor_on_the_clean_surfaces": {"F-covered TiN": {"cell": "0.93 nm², 108 atoms before the gas, 3×3 k-points and 570 eV", "doubts": ["Some of these results are doubtful; see the notes after them."], "whole_molecule": {"held_by": "3 bonds between its O and the face's Ti and 1 bond between its Mo and the face's F", "shortest_distances_Å": {"its O to the face's Ti": 1.97, "its Mo to the face's F": 2.1}, "its_most_stretched_bond": "Mo–O, by 20%", "bader_charge_of_the_bound_molecule_e": -0.64, "binding_energy_eV": {"r²SCAN+rVV10": -0.75, "rev-vdW-DF2": -0.08, "optB88-vdW": -0.29, "spread": "0.67 eV (89%)"}, "vibrations": "calculated", "desorption": {"log10_prefactor_per_second_at_400_C": 17.4, "log10_rate_constant_per_second": {"r²SCAN+rVV10": [11.4, 12.8, "at once"], "rev-vdW-DF2": ["at once", "at once", "at once"], "optB88-vdW": ["at once", "at once", "at once"]}}}, "fastest_reaction_by_r²SCAN+rVV10_at_400_C": {"equation": "F* + MoO₂Cl₂ → MoO₂FCl₂*, bound by one of its O in the place of that F", "doubts": ["Some of these results are doubtful; see the notes after them."], "sort": "insertion of its Mo=O into the face's bond to F", "lengths_at_its_top_Å": {"F–Ti, parting": 2.01, "Mo–F, forming": 2.09, "O–Ti, forming": 1.99}, "bader_charge_of_the_gas's_atoms_at_its_end_e": -0.73, "barrier_eV": {"r²SCAN+rVV10": 0.02, "rev-vdW-DF2": 0.01, "optB88-vdW": 0.02, "spread": "0.01 eV"}, "reaction_energy_eV": {"r²SCAN+rVV10": -1.55, "rev-vdW-DF2": -0.99, "optB88-vdW": -1.19, "spread": "0.56 eV (36%)"}, "vibrations": "calculated", "log10_prefactor_per_second_at_400_C": 13.0, "notes_on_the_results": {"doubts": ["By r²SCAN+rVV10 at 400 °C its product mostly falls back, so its rate rests on the assumed further step, and would be higher if that is quicker.", "One of its bonds parts where no saddle was located, so its saddle is that of another stage.", "Its saddle is very loose, or another motion's."]}}, "log10_rate_of_the_fastest_reaction_per_site_per_second": {"r²SCAN+rVV10": [1.1, -2.1, -4.0], "rev-vdW-DF2": [-4.4, -6.3, -7.5], "optB88-vdW": [-2.4, -4.8, -6.3], "spread": [5.5, 4.2, 3.5]}, "notes_on_the_results": {"doubts": ["The face has rearranged under the bound molecule, in that 3 of its Ti–F bonds parted. The binding includes that, and no barrier to it was searched for."]}}, "HfO₂": {"cell": "1.19 nm², 105 atoms before the gas, 1×1 k-points and 540 eV", "doubts": ["Some of these results are doubtful; see the notes after them."], "whole_molecule": {"held_by": "2 bonds between its Mo and the face's O, 1 bond between its O and the face's Hf, 1 hydrogen bond between its Cl and the face's H and 1 hydrogen bond between its O and the face's H", "shortest_distances_Å": {"its Mo to the face's O": 2.07, "its O to the face's Hf": 2.21, "its Cl to the face's H": 2.14}, "its_most_stretched_bond": "Mo–Cl, by 9%", "bader_charge_of_the_bound_molecule_e": -0.22, "binding_energy_eV": {"r²SCAN+rVV10": -1.92, "rev-vdW-DF2": -1.5, "optB88-vdW": -1.7, "HSE06-D3(BJ)": -1.88, "ωB97M-V": -1.86, "spread": "0.42 eV (22%)"}, "vibrations": "calculated", "desorption": {"log10_prefactor_per_second_at_400_C": 18.1, "log10_rate_constant_per_second": {"r²SCAN+rVV10": [0.8, 4.7, 7.1], "rev-vdW-DF2": [4.8, 7.8, 9.7], "optB88-vdW": [3.0, 6.4, 8.5], "HSE06-D3(BJ)": [5.0, 7.4], "ωB97M-V": [1.4, 5.1, 7.5]}}}, "fastest_reaction_by_r²SCAN+rVV10_at_400_C": {"equation": "O–H* + MoO₂Cl₂ → O–MoO₂Cl* + HCl", "doubts": ["Some of these results are doubtful; see the notes after them."], "sort": "exchange of its Cl with the face's O–H", "lengths_at_its_top_Å": {"O–H, parting": 1.37, "H–Cl, forming": 1.44, "Mo–O, forming": 1.89}, "barrier_eV": {"r²SCAN+rVV10": 0.59, "rev-vdW-DF2": 0.48, "optB88-vdW": 0.54, "HSE06-D3(BJ)": 0.46, "ωB97M-V": 0.71, "spread": "0.25 eV (42%)"}, "reaction_energy_with_the_by_product_in_the_gas_eV": {"r²SCAN+rVV10": -1.02, "rev-vdW-DF2": -0.77, "optB88-vdW": -0.89, "HSE06-D3(BJ)": -1.1, "ωB97M-V": -1.01, "spread": "0.33 eV (32%)"}, "the_same_with_the_product_settled_to_a_lower_form_which_the_rates_do_not_use_eV": {"r²SCAN+rVV10": -1.22, "rev-vdW-DF2": -0.93, "optB88-vdW": -1.05, "HSE06-D3(BJ)": -1.31, "ωB97M-V": -1.21, "spread": "0.38 eV (31%)"}, "desorption_barrier_of_the_by_product_eV": {"r²SCAN+rVV10": 0.36, "rev-vdW-DF2": 0.33, "optB88-vdW": 0.36, "HSE06-D3(BJ)": 0.38, "ωB97M-V": 0.28, "spread": "0.10 eV (28%)"}, "vibrations": "calculated", "log10_prefactor_per_second_at_400_C": 12.4, "notes_on_the_results": {"doubts": ["An approximate top stands in for its transition state, so its rate is rough.", "Its top is a saddle that a separate search of ours found, and wasn't converged again here."]}}, "log10_rate_of_the_fastest_reaction_per_site_per_second": {"r²SCAN+rVV10": [4.2, 4.2, 4.1], "rev-vdW-DF2": [4.2, 4.2, 4.0], "optB88-vdW": [4.2, 4.2, 4.1], "HSE06-D3(BJ)": [4.2, 4.2, 4.1], "ωB97M-V": [4.2, 4.2, 4.1], "spread": [0.0, 0.0, 0.1]}, "other_reactions": [{"equation": "MoO₂Cl₂ → MoO₂Cl* + Cl*", "doubts": ["Some of these results are doubtful; see the notes after them."], "r²SCAN+rVV10": {"reaction_energy_eV": -1.87}, "notes_on_the_results": {"doubts": ["At 400 °C its product mostly falls back.", "One of its bonds parts where no saddle was located, so its saddle is that of another stage.", "Its saddle is very loose, or another motion's."]}}, {"equation": "O–H* + MoO₂Cl₂ → O–MoOCl₂(OH)*", "doubts": ["Some of these results are doubtful; see the notes after them."], "r²SCAN+rVV10": {"reaction_energy_eV": -1.96}, "notes_on_the_results": {"doubts": ["At 400 °C its product mostly falls back.", "Its reaction energy is that of a lower form of the product, to which no way was calculated."]}}], "notes_on_the_results": {"doubts": ["D3's coefficients for Mo switch near these structures, by a step of about 0.09 eV for each such atom, so HSE06-D3(BJ)'s values are less sure."]}}}, "inhibitor_on_the_clean_surfaces": {"F-covered TiN": {"cell": "0.93 nm², 108 atoms before the gas, 3×3 k-points and 570 eV", "whole_molecule": {"held_by": "no bond or hydrogen bond, going by distances", "shortest_distances_Å": {"its H to the face's F": 2.61}, "bader_charge_of_the_bound_molecule_e": 0.06, "binding_energy_eV": {"r²SCAN+rVV10": -0.57, "rev-vdW-DF2": -0.44, "optB88-vdW": -0.65, "spread": "0.21 eV (37%)"}, "vibrations": "calculated", "desorption": {"log10_prefactor_per_second_at_400_C": 16.3, "log10_rate_constant_per_second": {"r²SCAN+rVV10": [12.2, 13.1, "at once"], "rev-vdW-DF2": ["at once", "at once", "at once"], "optB88-vdW": [11.4, 12.5, 13.2]}}}, "fastest_reaction_by_r²SCAN+rVV10_at_400_C": {"equation": "F* + aniline → NHPh* + HF", "sort": "condensation of its N–H with the face's F", "lengths_at_its_top_Å": {"H–N, parting": 1.5, "H–F, forming": 1.0, "N–Ti, forming": 2.22}, "barrier_eV": {"r²SCAN+rVV10": 2.35, "rev-vdW-DF2": 2.41, "optB88-vdW": 2.48, "spread": "0.13 eV (6%)"}, "top_eV": {"r²SCAN+rVV10": 1.78, "rev-vdW-DF2": 1.96, "optB88-vdW": 1.83, "spread": "0.18 eV (10%)"}, "reaction_energy_with_the_by_product_in_the_gas_eV": {"r²SCAN+rVV10": 1.2, "rev-vdW-DF2": 1.22, "optB88-vdW": 1.13, "spread": "0.09 eV (8%)"}, "desorption_barrier_of_the_by_product_eV": {"r²SCAN+rVV10": 0.28, "rev-vdW-DF2": 0.22, "optB88-vdW": 0.25, "spread": "0.06 eV (21%)"}, "vibrations": "calculated", "log10_prefactor_per_second_at_400_C": 11.3}, "log10_rate_of_the_fastest_reaction_per_site_per_second": {"r²SCAN+rVV10": [-17.4, -13.5, -11.0], "rev-vdW-DF2": [-19.2, -14.9, -12.1], "optB88-vdW": [-17.9, -13.9, -11.3], "spread": [1.8, 1.4, 1.1]}}, "HfO₂": {"cell": "1.19 nm², 105 atoms before the gas, 1×1 k-points and 540 eV", "whole_molecule": {"held_by": "1 bond between its N and the face's Hf and 1 hydrogen bond between its H and the face's O", "shortest_distances_Å": {"its N to the face's Hf": 2.45, "its H to the face's O": 1.93}, "bader_charge_of_the_bound_molecule_e": 0.05, "binding_energy_eV": {"r²SCAN+rVV10": -1.4, "rev-vdW-DF2": -1.18, "optB88-vdW": -1.42, "HSE06-D3(BJ)": -1.54, "ωB97M-V": -1.5, "spread": "0.36 eV (26%)"}, "vibrations": "calculated", "desorption": {"log10_prefactor_per_second_at_400_C": 18.1, "log10_rate_constant_per_second": {"r²SCAN+rVV10": [6.0, 8.7, 10.4], "rev-vdW-DF2": [8.1, 10.3, 11.7], "optB88-vdW": [5.8, 8.6, 10.3], "HSE06-D3(BJ)": [4.7, 7.7, 9.6], "ωB97M-V": [5.1, 8.0, 9.8], "spread": [3.4, 2.6, 2.1]}}}, "fastest_reaction_by_r²SCAN+rVV10_at_400_C": {"equation": "OH* + aniline → NHPh* + H₂O", "sort": "condensation of its N–H with the face's O–H group", "lengths_at_its_top_Å": {"N–H, parting": 1.44, "H–O, forming": 1.11, "Hf–N, forming": 2.28}, "barrier_eV": {"r²SCAN+rVV10": 1.07, "rev-vdW-DF2": 1.0, "optB88-vdW": 1.08, "HSE06-D3(BJ)": 1.08, "ωB97M-V": 1.2, "spread": "0.20 eV (19%)"}, "top_eV": {"r²SCAN+rVV10": -0.33, "rev-vdW-DF2": -0.18, "optB88-vdW": -0.34, "HSE06-D3(BJ)": -0.45, "ωB97M-V": -0.29, "spread": "0.27 eV (82%)"}, "reaction_energy_with_the_by_product_in_the_gas_eV": {"r²SCAN+rVV10": 0.28, "rev-vdW-DF2": 0.39, "optB88-vdW": 0.29, "HSE06-D3(BJ)": 0.1, "ωB97M-V": 0.25, "spread": "0.29 eV (104%)"}, "desorption_barrier_of_the_by_product_eV": {"r²SCAN+rVV10": 0.63, "rev-vdW-DF2": 0.58, "optB88-vdW": 0.65, "HSE06-D3(BJ)": 0.58, "ωB97M-V": 0.6, "spread": "0.07 eV (11%)"}, "vibrations": "calculated", "log10_prefactor_per_second_at_400_C": 13.3}, "log10_rate_of_the_fastest_reaction_per_site_per_second": {"r²SCAN+rVV10": [2.0], "rev-vdW-DF2": [0.3, 1.0, 1.2], "optB88-vdW": [1.1, 1.8, 2.0], "HSE06-D3(BJ)": [2.4, 3.2, 2.9], "ωB97M-V": [1.2, 2.0]}, "other_reactions": [{"equation": "aniline → aniline*, which only swaps a proton with the face", "doubts": ["Some of these results are doubtful; see the notes after them."], "r²SCAN+rVV10": {"reaction_energy_eV": -1.37}, "notes_on_the_results": {"doubts": ["At 400 °C its product mostly falls back.", "Its saddle is very loose, or another motion's.", "Bonds other than its own changed too, and the energies include that.", "Its product is the whole molecule again, so its energy is no scission's, and its rate is only that of the swap."]}}]}}, "inhibitor_layers": {"F-covered TiN": {"no_layer": "No layer was built, since by r²SCAN+rVV10 the whole molecule leaves within a second even at 100 °C, and no reaction that was found would leave a lasting product within an hour at 1 kPa and up to 400 °C."}, "HfO₂": {"form": "a layer of C₆H₆N from aniline, held by N–Hf bonds, in place of some of the face's OH (aniline + OH* → C₆H₆N* + H₂O)", "molecules_in_the_cell": 5, "molecules_per_nm2": 4.2, "height_Å": 4.2, "bonds_to_the_face": {"N–Hf": {"for_each_molecule": 1.6, "mean_Å": 2.26}}, "share_of_the_face_hidden_from_above": 0.95, "widest_opening_from_above_Å": 1.2, "widest_opening_with_one_missing_Å": 2.3, "face's_protons_left_in_the_cell": {"O–H": 3}, "energy_of_adding_the_first_eV": {"r²SCAN+rVV10": 0.23, "rev-vdW-DF2": 0.34, "optB88-vdW": 0.24, "HSE06-D3(BJ)": 0.04, "ωB97M-V": 0.19, "spread": "0.30 eV (130%)"}, "loss_by_heat": {"equation": "C₆H₆N* + H* → aniline", "doubts": ["Some of these results are doubtful; see the notes after them."], "top_eV": {"r²SCAN+rVV10": 0.67, "rev-vdW-DF2": 0.63, "optB88-vdW": 0.62, "HSE06-D3(BJ)": 0.66, "ωB97M-V": 0.67, "spread": "0.05 eV (7%)"}, "reaction_energy_with_the_by_product_in_the_gas_eV": {"r²SCAN+rVV10": 1.11, "rev-vdW-DF2": 0.84, "optB88-vdW": 1.06, "HSE06-D3(BJ)": 1.26, "ωB97M-V": 1.13, "spread": "0.42 eV (38%)"}, "vibrations": "calculated and estimated", "log10_rate_per_molecule_per_second": {"r²SCAN+rVV10": [4.8, 7.6, 9.0], "rev-vdW-DF2": [6.7, 8.4, 9.4], "optB88-vdW": [4.2, 7.2, 9.0], "HSE06-D3(BJ)": [3.6, 6.8, 8.6], "ωB97M-V": [3.7, 6.9, 8.7], "spread": [3.1, 1.6, 0.8]}, "notes_on_the_results": {"doubts": ["A stretch of its way has no located saddle, and a higher one may lie there.", "Its top has no imaginary vibration among the atoms that were moved, so it's very flat, or needs more of the face to move.", "The layer is crowded, in that its weakest molecule gains 0.5 eV less than a lone one in r²SCAN+rVV10. Any one molecule's loss can relieve that, so a fast loss may only thin the layer."]}}, "loss_by_H₂": {"equation": "C₆H₆N* + H₂ → aniline + H*", "doubts": ["Some of these results are doubtful; see the notes after them."], "top_eV": {"r²SCAN+rVV10": 0.98, "rev-vdW-DF2": 1.0, "optB88-vdW": 1.02, "HSE06-D3(BJ)": 0.96, "ωB97M-V": 1.02, "spread": "0.06 eV (6%)"}, "reaction_energy_with_the_by_product_in_the_gas_eV": {"r²SCAN+rVV10": 1.56, "rev-vdW-DF2": 1.39, "optB88-vdW": 1.67, "HSE06-D3(BJ)": 1.59, "ωB97M-V": 1.56, "spread": "0.28 eV (18%)"}, "vibrations": "calculated", "log10_rate_per_molecule_per_second": {"r²SCAN+rVV10": [-6.9, -4.4, -3.0], "rev-vdW-DF2": [-6.7, -4.5, -3.0], "optB88-vdW": [-7.7, -4.7, -3.2], "HSE06-D3(BJ)": [-6.9, -4.2, -2.8], "ωB97M-V": [-7.1, -4.7, -3.2], "spread": [1.0, 0.5, 0.4]}, "notes_on_the_results": {"doubts": ["A path with a saddle 0.15 eV lower was passed over, for its poorer product or its other stages.", "The layer is crowded, in that its weakest molecule gains 0.5 eV less than a lone one in r²SCAN+rVV10. Any one molecule's loss can relieve that, so a fast loss may only thin the layer."]}}, "notes_on_the_results": {"doubts": ["At 200 °C, with the inhibitor at 100 Pa and what it gives off at 0.1 Pa, this layer's free energy is about 1.2 eV a cell above that of the clean face, by r²SCAN+rVV10 and a lone molecule's thermal terms. So it would fill only with more of the inhibitor, or less of that gas."]}}}, "precursor_on_a_full_layer": {"HfO₂": {"note": "These take the layer as given, though r²SCAN+rVV10 doesn't show it to stay at 250 or 400 or 550 °C.", "cell": "1.19 nm², with 160 atoms in the slab and its layer, 1×1 k-points and a cutoff of 540 eV", "doubts": ["Some of these results are doubtful; see the notes after them."], "not_searched": ["The clean face's reaction O–H* + MoO₂Cl₂ → O–MoOCl₂(OH)* wasn't searched here."], "whole_molecule": {"held_by": "hydrogen bonding of its O to an inhibitor's H", "shortest_distances_Å": {"its O to an inhibitor's H": 2.2}, "height_of_its_Mo_above_the_undisturbed_layer's_highest_heavy_atom_Å": -0.7, "bader_charge_of_the_bound_molecule_e": -0.09, "binding_energy_eV": {"r²SCAN+rVV10": -0.51, "rev-vdW-DF2": -0.35, "optB88-vdW": -0.58, "HSE06-D3(BJ)": -0.58, "spread": "0.23 eV (45%)"}, "vibrations": "estimated", "desorption": {"log10_rate_constant_per_second": {"r²SCAN+rVV10": [12.8, "at once", "at once"], "rev-vdW-DF2": ["at once", "at once", "at once"], "optB88-vdW": [12.2, "at once", "at once"], "HSE06-D3(BJ)": [12.2, "at once", "at once"]}}}, "fastest_reaction_by_r²SCAN+rVV10_at_400_C": {"doubts": ["Some of these results are doubtful; see the notes after them."], "sort": "exchange of its Cl with the face's O–H", "lengths_at_its_top_Å": {"O–H, parting": 1.41, "H–Cl, forming": 1.42, "Mo–O, forming": 1.82}, "barrier_eV": {"r²SCAN+rVV10": 0.57, "rev-vdW-DF2": 0.69, "optB88-vdW": 0.66, "HSE06-D3(BJ)": 0.83, "spread": "0.26 eV (46%)"}, "top_eV": {"r²SCAN+rVV10": 0.05, "rev-vdW-DF2": 0.34, "optB88-vdW": 0.08, "HSE06-D3(BJ)": 0.24, "spread": "0.29 eV"}, "reaction_energy_with_the_by_product_in_the_gas_eV": {"r²SCAN+rVV10": 0.06, "rev-vdW-DF2": 0.25, "optB88-vdW": 0.05, "HSE06-D3(BJ)": 0.14, "spread": "0.20 eV"}, "vibrations": "calculated and from the clean face and estimated", "log10_prefactor_per_second_at_400_C": 10.7, "notes_on_the_results": {"doubts": ["Its saddle wasn't followed down to the reactants and the products.", "In the learned potential its products didn't keep the equation's bonds while they lay together on the surface, so only their energy apart is given.", "Other bonds changed too, or an inhibitor was pushed up, and the energies include that."]}}, "log10_rate_of_the_fastest_reaction_per_site_per_second": {"r²SCAN+rVV10": [-2.1, -2.1, -2.0], "rev-vdW-DF2": [-4.9, -4.2, -3.8], "optB88-vdW": [-2.4, -2.3, -2.2], "HSE06-D3(BJ)": [-4.0, -3.5, -3.2], "spread": [2.8, 2.1, 1.8]}, "other_reactions": [{"doubts": ["Some of these results are doubtful; see the notes after them."], "notes_on_the_results": {"doubts": ["At 400 °C its product mostly falls back.", "Its saddle wasn't followed down to the reactants and the products."]}}, {"doubts": ["Some of these results are doubtful; see the notes after them."], "r²SCAN+rVV10": {"top_eV": 0.21, "reaction_energy_with_the_by_product_in_the_gas_eV": -0.16}, "notes_on_the_results": {"doubts": ["Its saddle wasn't followed down to the reactants and the products.", "Its saddle is so flat that the precursor's and the reacting atoms' vibrations show no unstable mode, so it may be only a shoulder.", "Other bonds changed too, or an inhibitor was pushed up, and the energies include that."]}}], "notes_on_the_results": {"doubts": ["D3's coefficients for Mo switch near these structures, by a step of about 0.15 eV for each such atom, so HSE06-D3(BJ)'s values are less sure."]}}}, "precursor_on_a_layer_with_one_molecule_missing": {"HfO₂": {"note": "These take the layer as given, though r²SCAN+rVV10 doesn't show it to stay at 250 or 400 or 550 °C.", "cell": "1.19 nm², with 149 atoms in the slab and its layer, 1×1 k-points and a cutoff of 540 eV", "doubts": ["Some of these results are doubtful; see the notes after them."], "not_searched": ["The clean face's reaction O–H* + MoO₂Cl₂ → O–MoOCl₂(OH)* wasn't searched here.", "The products of scission of its Mo–Cl bond were only the bound precursor, with a bridging ligand."], "whole_molecule": {"held_by": "bonding of its Mo to the face's O, bonding of its O to the face's Hf and bonding of its Cl to the face's Hf", "shortest_distances_Å": {"its Mo to the face's O": 2.04, "its O to the face's Hf": 2.38}, "height_of_its_Mo_above_the_undisturbed_layer's_highest_heavy_atom_Å": -4.0, "bader_charge_of_the_bound_molecule_e": -0.22, "binding_energy_eV": {"r²SCAN+rVV10": -1.29, "rev-vdW-DF2": -0.87, "optB88-vdW": -1.14, "HSE06-D3(BJ)": -1.29, "spread": "0.42 eV (33%)"}, "vibrations": "estimated", "desorption": {"log10_prefactor_per_second_at_400_C": 18.3, "log10_rate_constant_per_second": {"r²SCAN+rVV10": [6.0, 8.7, 10.5], "rev-vdW-DF2": [10.0, 11.9, 13.0], "optB88-vdW": [7.4, 9.8, 11.4], "HSE06-D3(BJ)": [6.0, 8.8, 10.5], "spread": [4.0, 3.2, 2.5]}}}, "fastest_reaction_by_r²SCAN+rVV10_at_400_C": {"doubts": ["Some of these results are doubtful; see the notes after them."], "sort": "exchange of its Cl with the face's O–H", "lengths_at_its_top_Å": {"O–H, parting": 1.4, "H–Cl, forming": 1.44, "Mo–O, forming": 1.89}, "barrier_eV": {"r²SCAN+rVV10": 1.26, "rev-vdW-DF2": 1.03, "optB88-vdW": 1.05, "HSE06-D3(BJ)": 1.28, "spread": "0.25 eV (20%)"}, "top_eV": {"r²SCAN+rVV10": -0.03, "rev-vdW-DF2": 0.16, "optB88-vdW": -0.09, "HSE06-D3(BJ)": -0.01, "spread": "0.25 eV"}, "reaction_energy_with_the_by_product_in_the_gas_eV": {"r²SCAN+rVV10": -0.41, "rev-vdW-DF2": -0.22, "optB88-vdW": -0.4, "HSE06-D3(BJ)": -0.64, "spread": "0.42 eV (102%)"}, "vibrations": "calculated and from the clean face and estimated", "log10_prefactor_per_second_at_400_C": 13.2, "notes_on_the_results": {"doubts": ["Its own way in had a hump, which isn't counted, since in the learned potential another pose gets to the face more easily. No path between the two was searched.", "In DFT its products didn't keep the equation's bonds while they lay together on the surface, so only their energy apart is given.", "Other bonds changed too, or an inhibitor was pushed up, and the energies include that."]}}, "log10_rate_of_the_fastest_reaction_per_site_per_second": {"r²SCAN+rVV10": [-0.7, -0.8, -0.9], "rev-vdW-DF2": [-2.5, -2.2, -2.0], "optB88-vdW": [-0.1, -0.3, -0.5], "HSE06-D3(BJ)": [-0.9, -1.0, -1.0], "spread": [2.4, 1.5]}, "notes_on_the_results": {"doubts": ["Other bonds changed too, or an inhibitor was pushed up, and the energies include that.", "D3's coefficients for Mo switch near these structures, by a step of about 0.14 eV for each such atom, so HSE06-D3(BJ)'s values are less sure."]}}}, "comparison": {"about": "These are calculated steps on ideal slabs, and no forecast of whether or where a film grows, even where the methods agree. A rule that we built on such steps called 22 of 50 published cases of selective deposition rightly (44%), where always saying “no selectivity” gets 25. What follows comes from the same states as the rates above. The precursor's uptake is how often an empty site gains it for at least a second. Where the bound molecule stays that long, every collision is assumed to count, less any that a calculated saddle before that state turns back. Otherwise it's the collisions times the chance of its likeliest reaction that leaves its central atom there. It has a range where a product can fall back or carry that atom off, or where the whole molecule, if it ignored its neighbours, would fill most sites but leaves within a second, as the further step that uses that state up takes a second or no time. Where r²SCAN+rVV10 has a by-product leave within that second, its calculated exit is the further step, and gives no range. By our own criterion the inhibitor stays where a lone molecule takes the layer's form within 100 s at 100 Pa, and then can't return to the gas within a second. A form that loses an H to a metal, or an acidic one to a bare metallic nitride's N or a metal's adsorbed O (whose hop to the metal is assumed), stays instead unless it's over 0.2 eV uphill in free energy, with that H adsorbed or gone as H₂ at 0.1 Pa, and always where we lack the H's energy. The layer is then taken to be complete, unless heat removes one of its molecules, or takes one over the top of a scission on a metal (other than a β hydrogen's), within a second, which may only thin it, and the precursor then has no rate. Nor has it where a form that wouldn't last crosses such a top, or loses one of two fragments other than H, sooner than it returns to the gas. Otherwise, where no form stays the surface is taken to be clean, though a few molecules may still break there, and where only another form does, whose layer wasn't calculated, the precursor has no rate. A layer is full by our own cut-off on what a further molecule gains, and a missing molecule's site is as it was before the inhibitor came. Further bonds, cross-links and reactions of a molecule's leftover ligands are left out, and only a few sorts of loss were searched. A form that has given off a by-product is assumed not to return, though on a hydroxylated oxide it might, by taking a neighbouring OH's proton.", "the_inhibitor's_fate": {"F-covered TiN": {"r²SCAN+rVV10": ["reacts too slowly to stay", "reacts too slowly to stay", "reacts too slowly to stay"], "rev-vdW-DF2": ["reacts too slowly to stay", "reacts too slowly to stay", "reacts too slowly to stay"], "optB88-vdW": ["reacts too slowly to stay", "reacts too slowly to stay", "reacts too slowly to stay"]}, "HfO₂": {"r²SCAN+rVV10": ["thins or decomposes", "thins or decomposes", "thins or decomposes"], "rev-vdW-DF2": ["thins or decomposes", "thins or decomposes", "thins or decomposes"], "optB88-vdW": ["thins or decomposes", "thins or decomposes", "thins or decomposes"], "HSE06-D3(BJ)": ["thins or decomposes", "thins or decomposes", "thins or decomposes"], "ωB97M-V": ["thins or decomposes", "thins or decomposes", "thins or decomposes"]}}, "log10_of_the_precursor's_uptake_on_F-covered TiN_over_that_on_HfO₂": {"without the inhibitor": {"r²SCAN+rVV10": ["-3.2 to 0.0", "-6.2 to -0.3", "-8.1 to -0.8"], "rev-vdW-DF2": ["-8.6 to -5.1", "-10.4 to -5.0", "-11.5 to -4.7"], "optB88-vdW": ["-6.6 to -3.0", "-8.9 to -3.4", "-10.3 to -3.5"], "spread": [5.4, 4.7, 3.9]}}, "at_400_C": {"the inhibitor": "By r²SCAN+rVV10, on F-covered TiN the inhibitor reacts too slowly to stay, and on HfO₂ it thins or decomposes. On HfO₂ heat removes a better-held molecule of the layer in very roughly 10^-8 s (C₆H₆N* + H* → aniline, +1.1 eV). What that leaves can differ from the calculated gap.", "without the inhibitor": "By r²SCAN+rVV10, on F-covered TiN the precursor is taken up by reacting (F* + MoO₂Cl₂ → MoO₂FCl₂*, bound by one of its O in the place of that F), at about 10^-2 s⁻¹, or at about 10^4 s⁻¹ if that product, which can fall back, is used up at once. On F-covered TiN part of that reaction's way has no calculated top, so the rate may be too high. On F-covered TiN that reaction may have an easier way than the one that is given, so the rate may be too low. On HfO₂ the precursor is taken up by reacting (O–H* + MoO₂Cl₂ → O–MoO₂Cl* + HCl), at very roughly 10^4 s⁻¹. On HfO₂ the top is approximate, so the rate is rough. Its calculated uptake is left undecided between the two by r²SCAN+rVV10, but at least tenfold faster on HfO₂ by rev-vdW-DF2 and optB88-vdW."}}}